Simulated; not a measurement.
{"subject": "A step of wet etching: the Si–O bond of Si(CH₂OH)(OH)₂–OSiH₃, attacked in water by HF, with 3 further water molecules", "context": "The cluster is a free molecule that stands for one site of a low-k film or a silane's monolayer, with no lattice to hold it. The etchant is met in dilute HF. Clusters and etchants are crossed systematically, so this needn't be a workable etch, and one step's rate isn't a film's etch rate.", "cluster_smiles": "OC[Si:1](O)(O)[O:2][SiH3]", "etchant_smiles": "[FH:3]", "numbered_atoms": "1 is the centre, 2 leaves it, and 3 or an atom like it attacks. Protons on N, O, S and halogens are free to move, so the names are of the starting forms.", "total_charge": 0, "method": {"search": "A learned potential (OrbMol-v2), with a correction for the solvent that we fitted to DFT, searched at random for the complexes, intermediates and saddles, with protons passing directly or by way of the other molecules. It kept only paths on which the named etchant breaks the named bond, though a water may bind the centre too, and which leave the cluster's other bonds whole. So an attack by another of the molecules, on another bond or on a capping group may be faster. Most of that search ran on a quicker network that we taught to copy the potential, which then refined the lowest. All structures are closed shells, so no path by way of radicals, or of the solid's own electrons and holes, was searched.", "structures_and_vibrations": "B3LYP-D4 in PySCF, in a C-PCM continuum of water with SMD's radii (but at least 2 Å for metals), then converged the lowest candidates, followed each saddle downhill to both its ends by relaxations in short steps, and gave the vibrations, by differences of its forces. Its basis is def2-SVP on H to F, and def2-TZVP on heavier atoms without the main groups' f functions, with diffuse functions on N, chalcogens and halogens. Every structure, vibration and energy here is from DFT or beyond. ", "energies": "Final energies are single points by PySCF, in the def2-TZVPD basis with density fitting, in SMD's continuum of water at 25 °C, with SMD18's radii for Br and I and at least 2 Å for each metal. Elements past Kr have def2's scalar-relativistic core potentials, and there is no other relativity, no spin–orbit coupling and no counterpoise correction. The second continuum is C-PCM, with 1.2 times the van der Waals radii (1.32 Å for H, and at least 2.4 Å for metals) and no surface tensions. The values in a vacuum are on the same structures. There most ions with two or more negative charges don't bind their last electrons, which only the basis holds in. CCSD(T) is a composite estimate of its basis limit in a vacuum, with ωB97M-V's solvation energy added: Hartree–Fock in quadruple zeta, MP2's correlation extrapolated from triple and quadruple zeta (both by PySCF), and Psi4's DLPNO-CCSD(T) less its local MP2 in triple zeta, with its normal cut-offs, but for a tight one on pairs and looser ones on triples. The bases are jun-cc-pV(n+d)Z for H, B to F and Al to Cl, cc-pwCVnZ for the d block, and aug-cc-pwCVnZ less its highest diffuse shell for the heavier p block, with core potentials from Cu on. The d block's outer cores and the heavier p block's d shells are correlated, and other cores are frozen. On 14 small reactions of ours, the local approximation was 0.014 eV (0.6% of their mean size) from canonical CCSD(T) on average, and at most 0.04 eV (3%), and bound every complex a little too weakly.", "charges_and_bond_orders": "Charges, Wiberg's bond orders (both in intrinsic atomic orbitals) and frontier levels are ωB97M-V's in SMD. Atoms are numbered by their lines in that point's own structure, and angles are in degrees.", "free_energies": "A free energy adds to each method's energy the zero-point and thermal terms of a rigid rotor and harmonic oscillator, with Grimme's free-rotor entropy for soft modes, at 1 mol/L. Each state is the lowest arrangement that was found for it, with no symmetry number or entropy of conformers, so values are for one bond. Changes of conformer and of hydrogen bonds, the moves of protons away from an intermediate's centre or within the reactants' and products' complexes, and a metal's uptake of water are all taken to be fast.", "barriers_and_rates": "The barrier is the largest rise in free energy along the path, from the separate reactants, their complex, or any intermediate that is reached before that rise's top. B3LYP-D4, with estimated thermal terms, judges which minima off the path are so reached. But where such a minimum seemed deep enough to raise the barrier, and its way in lay within about 30 kJ/mol of that top, ωB97M-V at 25 °C settles it for all methods. Every method's barrier is along the path that is lowest by ωB97M-V, which needn't be its own lowest. Rates are Eyring's, with no tunnelling or recrossing. The continuum is that of pure water at 25 °C at every temperature, which is a rough stand-in for a hot or concentrated bath, and its own entropy is counted in the energy. Bringing molecules together costs a gas's entropy here, so a barrier from the separate reactants probably grows too fast with temperature, by roughly 15 kJ/mol in 100 K, and these rates give no reliable activation energy."}, "known_errors": "These calculations missed their check against measurements, in every method. On 31 measured rates of molecules in water, ωB97M-V's barriers are 13 kJ/mol (17%) off on average, which is over a hundredfold in rate. It orders 49 of 53 clearly different pairs of molecules' rates rightly, but its differences are about as far off as the measured ones are large. Against 19 etch rates of Si, Ge and their compounds, each taken as one site's barrier, it's 27 kJ/mol (30%) off, and orders only 16 of 21 clear pairs rightly, so it doesn't predict selectivities. Its 22 activation energies are 30 kJ/mol (51%) too low on average. No molecule tested an oxidation, fluoride's attack on Si, or any bond of Si or Ge but Si–O, and nothing tested HfO₂, ZrO₂, a low-k film or any III–V compound but AlN. For Si–O bonds, ωB97M-V's barriers are 13 kJ/mol (19%) too high on average for four methylsiloxanes with H₃O⁺ and OH⁻, but 30 (30%) too low against six etch rates of silica. In our own tests, three new searches in place of the one, with an earlier and less thorough way of following them up, moved 102 barriers by 4 kJ/mol (6%) on average, 13 of them by over 10, and by at most 26. Converging and vibrating the structures again in a triple-zeta basis on every atom moved 21 smaller cases' barriers by 1.2 kJ/mol (1.4%) on average, and by at most 4. The forces leave out the grid's response. Adding it, on a finer grid, moved 34 structures' free energies by 0.3 kJ/mol on average (0.4% of a typical barrier), and by at most 3.", "separate_reactants": {"about": "The zero of every level is the cluster alone at 1 mol/L, and the etchant together with its waters at 1 mol/L, each in the continuum.", "cluster": {"centre": "Si3", "centre's_charge": 1.86, "centre's_neighbours": [{"atoms": "Si3–O6", "group": "O(Si), which leaves", "length_ang": 1.628, "bond_order": 0.73, "charge": -1.02, "hydrogen_bonds_accepted": 0}, {"atoms": "Si3–C2", "group": "CH₂(O)", "length_ang": 1.866, "bond_order": 0.75, "charge": -0.48, "angle_from_the_leaving_atom": 111}, {"atoms": "Si3–O4", "group": "OH", "length_ang": 1.646, "bond_order": 0.75, "charge": -0.91, "hydrogen_bonds_accepted": 0, "angle_from_the_leaving_atom": 104}, {"atoms": "Si3–O5", "group": "OH", "length_ang": 1.64, "bond_order": 0.77, "charge": -0.91, "hydrogen_bonds_accepted": 0, "angle_from_the_leaving_atom": 111}], "highest_filled_eV": -10.591, "lowest_empty_eV": 0.742}, "etchant_with_its_waters": {"molecules": "HF + 3 H₂O", "highest_filled_eV": -11.694}}, "mechanism": "associative: the centre takes a new group, and the bond breaks afterwards", "lowest_path_found": [{"point": "the reactants' complex", "molecules": "Si₂CH₈O₄ + HF + 3 H₂O", "free_energy_at_25_C_kJ_per_mol": {"ωB97M-V": 19.8, "PBE0-D3(BJ)": 13.9, "r²SCAN-D4": 10.8, "LC-ωPBE-D3(BJ)": 21.2, "ωB97M-V in C-PCM": 17.6}, "energy_without_thermal_terms_by_ωB97M-V_kJ_per_mol": -39.7, "centre": "Si3", "centre's_charge": 1.84, "centre's_neighbours": [{"atoms": "Si3–O6", "group": "O(Si), which leaves", "length_ang": 1.626, "bond_order": 0.74, "charge": -1.01, "hydrogen_bonds_accepted": 0}, {"atoms": "Si3–C2", "group": "CH₂(O)", "length_ang": 1.875, "bond_order": 0.75, "charge": -0.48, "angle_from_the_leaving_atom": 109}, {"atoms": "Si3–O4", "group": "OH", "length_ang": 1.649, "bond_order": 0.74, "charge": -0.9, "hydrogen_bonds_accepted": 1, "angle_from_the_leaving_atom": 108}, {"atoms": "Si3–O5", "group": "OH", "length_ang": 1.636, "bond_order": 0.77, "charge": -0.93, "hydrogen_bonds_accepted": 0, "angle_from_the_leaving_atom": 106}]}, {"point": "saddle 1", "what": "Between the two ends of its descents, Si3–F8 forms.", "unstable_mode_per_cm": "142i", "that_mode_mostly_changes": ["Si3–F8"], "free_energy_at_25_C_kJ_per_mol": {"ωB97M-V": 51.3, "PBE0-D3(BJ)": 49.6, "r²SCAN-D4": 39.0, "LC-ωPBE-D3(BJ)": 54.2, "ωB97M-V in C-PCM": 63.5}, "energy_without_thermal_terms_by_ωB97M-V_kJ_per_mol": -25.5, "centre": "Si3", "centre's_charge": 1.79, "centre's_neighbours": [{"atoms": "Si3–O6", "group": "O(Si), which leaves", "length_ang": 1.679, "bond_order": 0.63, "charge": -1.03, "hydrogen_bonds_accepted": 0}, {"atoms": "Si3–C2", "group": "CH₂(O)", "length_ang": 1.89, "bond_order": 0.75, "charge": -0.48, "angle_from_the_leaving_atom": 97}, {"atoms": "Si3–O4", "group": "OH", "length_ang": 1.658, "bond_order": 0.75, "charge": -0.91, "hydrogen_bonds_accepted": 0, "angle_from_the_leaving_atom": 97}, {"atoms": "Si3–O5", "group": "OH", "length_ang": 1.675, "bond_order": 0.69, "charge": -0.88, "hydrogen_bonds_accepted": 1, "angle_from_the_leaving_atom": 98}, {"atoms": "Si3–F8", "group": "F", "length_ang": 2.17, "bond_order": 0.23, "charge": -0.67, "hydrogen_bonds_accepted": 2, "angle_from_the_leaving_atom": 178}]}, {"point": "intermediate 1", "what": "an adduct", "molecules": "Si₂CH₈O₄F⁻ + H₃O⁺ + 2 H₂O", "free_energy_at_25_C_kJ_per_mol": {"ωB97M-V": 40.1, "PBE0-D3(BJ)": 38.6, "r²SCAN-D4": 29.0, "LC-ωPBE-D3(BJ)": 42.5, "ωB97M-V in C-PCM": 46.3}, "energy_without_thermal_terms_by_ωB97M-V_kJ_per_mol": -39.5, "centre": "Si3", "centre's_charge": 1.79, "centre's_neighbours": [{"atoms": "Si3–O6", "group": "O(Si), which leaves", "length_ang": 1.761, "bond_order": 0.53, "charge": -1.02, "hydrogen_bonds_accepted": 1}, {"atoms": "Si3–C2", "group": "CH₂(O)", "length_ang": 1.898, "bond_order": 0.73, "charge": -0.47, "angle_from_the_leaving_atom": 92}, {"atoms": "Si3–O4", "group": "OH", "length_ang": 1.679, "bond_order": 0.72, "charge": -0.9, "hydrogen_bonds_accepted": 0, "angle_from_the_leaving_atom": 90}, {"atoms": "Si3–O5", "group": "OH", "length_ang": 1.709, "bond_order": 0.64, "charge": -0.86, "hydrogen_bonds_accepted": 1, "angle_from_the_leaving_atom": 91}, {"atoms": "Si3–F8", "group": "F", "length_ang": 1.793, "bond_order": 0.43, "charge": -0.66, "hydrogen_bonds_accepted": 0, "angle_from_the_leaving_atom": 179}]}, {"point": "saddle 2", "what": "Between the two ends of its descents, H20 moves from O10 to O6 and H22 moves from O11 to O10.", "unstable_mode_per_cm": "565i", "that_mode_mostly_changes": ["O6–H20", "O10–H20"], "free_energy_at_25_C_kJ_per_mol": {"ωB97M-V": 40.1, "PBE0-D3(BJ)": 38.5, "r²SCAN-D4": 28.9, "LC-ωPBE-D3(BJ)": 41.5, "ωB97M-V in C-PCM": 43.6}, "energy_without_thermal_terms_by_ωB97M-V_kJ_per_mol": -29.0, "centre": "Si3", "centre's_charge": 1.8, "centre's_neighbours": [{"atoms": "Si3–O6", "group": "O(Si), which leaves", "length_ang": 1.85, "bond_order": 0.43, "charge": -0.92, "hydrogen_bonds_accepted": 1}, {"atoms": "Si3–C2", "group": "CH₂(O)", "length_ang": 1.893, "bond_order": 0.74, "charge": -0.47, "angle_from_the_leaving_atom": 90}, {"atoms": "Si3–O4", "group": "OH", "length_ang": 1.671, "bond_order": 0.72, "charge": -0.89, "hydrogen_bonds_accepted": 0, "angle_from_the_leaving_atom": 87}, {"atoms": "Si3–O5", "group": "OH", "length_ang": 1.684, "bond_order": 0.69, "charge": -0.89, "hydrogen_bonds_accepted": 1, "angle_from_the_leaving_atom": 89}, {"atoms": "Si3–F8", "group": "F", "length_ang": 1.75, "bond_order": 0.47, "charge": -0.64, "hydrogen_bonds_accepted": 0, "angle_from_the_leaving_atom": 178}], "other_changing_bonds": [{"atoms": "O6–H20", "length_ang": 1.236, "bond_order": 0.39}, {"atoms": "O10–H20", "length_ang": 1.184, "bond_order": 0.44}, {"atoms": "O10–H22", "length_ang": 1.029, "bond_order": 0.65}, {"atoms": "O11–H22", "length_ang": 1.547, "bond_order": 0.19}]}, {"point": "intermediate 2", "what": "an adduct", "molecules": "Si₂CH₉O₄F + 3 H₂O", "free_energy_at_25_C_kJ_per_mol": {"ωB97M-V": 35.3, "PBE0-D3(BJ)": 38.3, "r²SCAN-D4": 31.8, "LC-ωPBE-D3(BJ)": 39.8, "ωB97M-V in C-PCM": 35.3}, "energy_without_thermal_terms_by_ωB97M-V_kJ_per_mol": -37.4, "centre": "Si3", "centre's_charge": 1.81, "centre's_neighbours": [{"atoms": "Si3–O6", "group": "OH(Si), which leaves", "length_ang": 1.939, "bond_order": 0.35, "charge": -0.85, "hydrogen_bonds_accepted": 0}, {"atoms": "Si3–C2", "group": "CH₂(O)", "length_ang": 1.888, "bond_order": 0.75, "charge": -0.47, "angle_from_the_leaving_atom": 88}, {"atoms": "Si3–O4", "group": "OH", "length_ang": 1.664, "bond_order": 0.72, "charge": -0.89, "hydrogen_bonds_accepted": 0, "angle_from_the_leaving_atom": 83}, {"atoms": "Si3–O5", "group": "OH", "length_ang": 1.674, "bond_order": 0.7, "charge": -0.88, "hydrogen_bonds_accepted": 1, "angle_from_the_leaving_atom": 87}, {"atoms": "Si3–F8", "group": "F", "length_ang": 1.715, "bond_order": 0.5, "charge": -0.63, "hydrogen_bonds_accepted": 0, "angle_from_the_leaving_atom": 177}]}, {"point": "saddle 3", "what": "Between the two ends of its descents, Si3–O6 breaks.", "unstable_mode_per_cm": "70i", "that_mode_mostly_changes": ["Si3–O6"], "free_energy_at_25_C_kJ_per_mol": {"ωB97M-V": 39.7, "PBE0-D3(BJ)": 42.9, "r²SCAN-D4": 37.1, "LC-ωPBE-D3(BJ)": 45.5, "ωB97M-V in C-PCM": 41.8}, "energy_without_thermal_terms_by_ωB97M-V_kJ_per_mol": -32.7, "centre": "Si3", "centre's_charge": 1.82, "centre's_neighbours": [{"atoms": "Si3–O6", "group": "OH(Si), which leaves", "length_ang": 2.154, "bond_order": 0.25, "charge": -0.86, "hydrogen_bonds_accepted": 0}, {"atoms": "Si3–C2", "group": "CH₂(O)", "length_ang": 1.885, "bond_order": 0.77, "charge": -0.47, "angle_from_the_leaving_atom": 89}, {"atoms": "Si3–O4", "group": "OH", "length_ang": 1.656, "bond_order": 0.73, "charge": -0.89, "hydrogen_bonds_accepted": 0, "angle_from_the_leaving_atom": 80}, {"atoms": "Si3–O5", "group": "OH", "length_ang": 1.661, "bond_order": 0.72, "charge": -0.88, "hydrogen_bonds_accepted": 1, "angle_from_the_leaving_atom": 86}, {"atoms": "Si3–F8", "group": "F", "length_ang": 1.67, "bond_order": 0.54, "charge": -0.63, "hydrogen_bonds_accepted": 0, "angle_from_the_leaving_atom": 177}]}, {"point": "the products' complex", "molecules": "SiCH₅O₃F + SiH₄O + 3 H₂O", "free_energy_at_25_C_kJ_per_mol": {"ωB97M-V": 13.4, "PBE0-D3(BJ)": 8.1, "r²SCAN-D4": 6.4, "LC-ωPBE-D3(BJ)": 17.2, "ωB97M-V in C-PCM": 11.0}, "energy_without_thermal_terms_by_ωB97M-V_kJ_per_mol": -48.4, "centre": "Si3", "centre's_charge": 1.88, "centre's_neighbours": [{"atoms": "Si3–O6", "group": "OH(Si), which leaves", "length_ang": 3.641, "bond_order": 0, "charge": -0.9, "hydrogen_bonds_accepted": 1}, {"atoms": "Si3–C2", "group": "CH₂(O)", "length_ang": 1.878, "bond_order": 0.76, "charge": -0.49}, {"atoms": "Si3–O4", "group": "OH", "length_ang": 1.627, "bond_order": 0.79, "charge": -0.94, "hydrogen_bonds_accepted": 0}, {"atoms": "Si3–O5", "group": "OH", "length_ang": 1.62, "bond_order": 0.81, "charge": -0.94, "hydrogen_bonds_accepted": 0}, {"atoms": "Si3–F8", "group": "F", "length_ang": 1.621, "bond_order": 0.61, "charge": -0.59, "hydrogen_bonds_accepted": 0}]}], "barrier": {"at_25_C_kJ_per_mol": {"ωB97M-V": 51.3, "PBE0-D3(BJ)": 49.6, "r²SCAN-D4": 39.0, "LC-ωPBE-D3(BJ)": 54.2, "ωB97M-V in C-PCM": 63.5}, "range_over_the_methods_kJ_per_mol": 24.5, "that_range_as_percent_of_ωB97M-V's_barrier": 48, "by_ωB97M-V_it_runs": "from the separate reactants to saddle 1", "its_parts_by_ωB97M-V_kJ_per_mol": {"energy_in_a_vacuum": -31.3, "the_continuum": 5.7, "zero_point_energy": 18.5, "thermal_enthalpy": -6.2, "minus_T_times_entropy": 64.6}, "the_same_rise_by_the_structures'_B3LYP-D4_kJ_per_mol": 55.6}, "rates": [{"celsius": 25, "barrier_by_ωB97M-V_kJ_per_mol": 51.3, "log10_of_the_rate_per_second_with_1_mol_per_L_of_etchant": {"ωB97M-V": 3.8, "PBE0-D3(BJ)": 4.1, "r²SCAN-D4": 6.0, "LC-ωPBE-D3(BJ)": 3.3, "ωB97M-V in C-PCM": 1.7}, "log10_of_the_dilute_rate_constant_from_the_separate_reactants_by_ωB97M-V_L_per_mol_s": 3.8}, {"celsius": 80, "barrier_by_ωB97M-V_kJ_per_mol": 63.3, "log10_of_the_rate_per_second_with_1_mol_per_L_of_etchant": {"ωB97M-V": 3.5, "PBE0-D3(BJ)": 3.8, "r²SCAN-D4": 5.3, "LC-ωPBE-D3(BJ)": 3.1, "ωB97M-V in C-PCM": 1.7}}], "net_reaction": {"about": "That bond's reaction with the neutral reagent, between separate molecules in the continuum with no explicit water, each at 1 mol/L but for water, which is pure. Against eight measured equilibria, ωB97M-V's net reactions are 28 kJ/mol (109%) too favourable for the four in which HF replaces a borate's OH, and 6 (47%) off on average for the rest. Against the NBS tables (Wagman et al., J. Phys. Chem. Ref. Data 11, Suppl. 2, 1982), ωB97M-V in SMD hydrates a lone HF 14 kJ/mol (43%) too weakly, and a water 4 kJ/mol (16%) too strongly, which by itself makes the side with HF too high.", "smiles": "F + OC[Si](O)(O)O[SiH3] >> OC[Si](O)(O)F + O[SiH3]", "free_energy_at_25_C_kJ_per_mol": {"ωB97M-V": -31.3, "PBE0-D3(BJ)": -29.9, "r²SCAN-D4": -34.0, "LC-ωPBE-D3(BJ)": -28.5, "CCSD(T)": -29.3, "ωB97M-V in C-PCM": -28.1}, "energy_without_thermal_terms_by_ωB97M-V_kJ_per_mol": -23.6}, "other_saddles_or_held_points": {"about": "These are the structures' own B3LYP-D4 energies, with no thermal terms, above the reactants' complex. None is on the paths above.", "list": [{"between": ["intermediate 1", "an adduct"], "is_a_saddle": true, "energy_kJ_per_mol": 31.7, "changing_bonds_ang": ["O–H 1.49", "O–H 1.26", "O–H 1.17", "O–H 1.05"]}, {"between": ["the products' complex", "intermediate 1"], "is_a_saddle": true, "energy_kJ_per_mol": 46.8, "changing_bonds_ang": ["Si–O 2.01", "O–H 1.16", "O–H 1.28"]}, {"between": ["the reactants' complex", "an adduct"], "is_a_saddle": true, "energy_kJ_per_mol": 54.8, "changing_bonds_ang": ["Si–F 2.15", "F–H 1.25", "O–H 1.11", "O–H 1.03", "O–H 1.52"]}]}, "starts_in_the_search": 10675, "series": ["Si(OH)₂R–OSiH₃, in which what changes is the group R on the centre", "Si(CH₂OH)(OH)₂–OSiH₃ with each etchant"], "structures_ang": {"the separate cluster": ["O 1.748 0.799 -0.724", "C 0.901 -0.192 -1.325", "Si -0.795 -0.080 -0.555", "O -1.547 1.357 -0.837", "O -1.642 -1.340 -1.175", "O -0.704 -0.168 1.068", "Si 0.204 -0.033 2.435", "H 2.637 0.722 -1.101", "H 0.828 -0.044 -2.419", "H 1.306 -1.209 -1.166", "H -1.741 1.604 -1.755", "H -2.590 -1.424 -0.987", "H -0.616 -0.513 3.571", "H 1.427 -0.863 2.316", "H 0.584 1.383 2.655"], "the reactants' complex": ["O -1.369 -1.872 1.103", "C -1.577 -1.606 -0.300", "Si -0.351 -0.326 -0.911", "O -0.592 1.111 -0.140", "O 1.197 -0.834 -0.766", "O -0.605 -0.078 -2.498", "Si 0.055 -0.048 -4.009", "F 2.277 -1.092 1.667", "O 1.446 0.864 2.719", "O -1.228 0.475 2.444", "O 1.589 2.645 0.688", "H -1.986 -2.563 1.389", "H -1.444 -2.532 -0.887", "H -2.608 -1.252 -0.478", "H -0.914 1.060 0.794", "H 1.601 -0.956 0.125", "H -1.042 0.187 -4.974", "H 0.714 -1.344 -4.301", "H 1.051 1.045 -4.104", "H 1.912 -0.214 2.167", "H 1.579 1.581 2.039", "H 0.463 0.744 2.759", "H -1.416 -0.450 2.147", "H -1.985 0.762 2.977", "H 0.860 2.179 0.218", "H 2.372 2.515 0.131"], "saddle 1": ["O -1.585 -1.570 -0.508", "C -0.884 -1.299 0.723", "Si 0.948 -0.847 0.609", "O 2.102 -2.037 0.592", "O 1.326 0.627 -0.090", "O 1.140 -0.394 2.213", "Si 1.291 0.931 3.156", "F 0.767 -1.467 -1.463", "O -2.063 0.671 -1.666", "O -0.154 0.171 -3.289", "O -0.851 2.347 -0.137", "H -0.875 -1.805 -1.149", "H -1.396 -0.460 1.222", "H -0.979 -2.167 1.399", "H 2.163 -2.465 -0.275", "H 1.438 0.589 -1.052", "H 1.218 0.506 4.575", "H 0.199 1.905 2.890", "H 2.592 1.612 2.927", "H 0.265 -0.512 -2.697", "H -2.007 -0.224 -1.161", "H -1.660 1.375 -1.033", "H -0.396 -0.293 -4.106", "H -1.362 0.543 -2.412", "H -1.222 2.430 0.755", "H -0.015 1.835 -0.023"], "intermediate 1": ["O -1.227 2.273 -0.475", "C -0.069 1.437 -0.703", "Si 0.732 0.709 0.856", "O 2.238 1.172 1.433", "O -0.206 -0.403 1.753", "O 1.469 -0.599 -0.063", "Si 3.007 -1.171 -0.092", "F -0.001 2.024 1.830", "O -3.287 0.534 -0.436", "O -0.258 -2.150 -1.482", "O -2.006 -1.550 0.281", "H -1.133 2.630 0.427", "H 0.696 2.009 -1.262", "H -0.390 0.623 -1.369", "H 2.214 1.927 2.038", "H -2.567 -0.742 -0.048", "H 3.013 -2.357 -0.987", "H 3.480 -1.604 1.248", "H 3.969 -0.181 -0.640", "H 0.427 -1.569 -1.053", "H -2.583 1.240 -0.476", "H -1.416 -1.853 -0.507", "H -0.416 -1.761 -2.356", "H -0.689 0.027 2.476", "H -1.331 -1.154 0.936", "H -3.666 0.488 -1.327"], "saddle 2": ["O -1.226 2.275 -0.544", "C -0.103 1.388 -0.734", "Si 0.672 0.714 0.857", "O 2.228 1.116 1.317", "O -0.194 -0.417 1.755", "O 1.432 -0.671 -0.106", "Si 3.043 -1.113 -0.142", "F 0.009 2.031 1.798", "O -3.373 0.581 -0.734", "O -0.092 -2.119 -1.304", "O -2.129 -1.684 0.184", "H -1.136 2.669 0.340", "H 0.687 1.905 -1.312", "H -0.453 0.561 -1.369", "H 2.297 1.878 1.909", "H -2.636 -0.903 -0.158", "H 3.087 -2.315 -1.012", "H 3.543 -1.476 1.202", "H 3.885 -0.057 -0.744", "H 0.663 -1.401 -0.742", "H -4.099 0.877 -0.165", "H -0.986 -1.999 -0.811", "H -0.220 -1.791 -2.210", "H -0.696 -0.016 2.480", "H -1.539 -1.298 0.870", "H -2.665 1.265 -0.627"], "intermediate 2": ["O -1.235 2.261 -0.581", "C -0.106 1.376 -0.730", "Si 0.639 0.760 0.891", "O 2.215 1.098 1.303", "O -0.190 -0.414 1.751", "O 1.456 -0.682 -0.115", "Si 3.092 -1.113 -0.124", "F 0.001 2.057 1.814", "O -3.429 0.619 -0.691", "O -0.114 -2.197 -1.401", "O -2.190 -1.685 0.206", "H -1.139 2.737 0.260", "H 0.690 1.879 -1.311", "H -0.447 0.529 -1.343", "H 2.345 1.847 1.902", "H -2.688 -0.896 -0.121", "H 3.143 -2.310 -0.995", "H 3.546 -1.463 1.235", "H 3.907 -0.033 -0.714", "H 0.816 -1.297 -0.662", "H -4.123 0.935 -0.092", "H -0.976 -2.059 -0.914", "H -0.262 -1.865 -2.300", "H -0.700 -0.059 2.495", "H -1.550 -1.307 0.847", "H -2.699 1.282 -0.611"], "saddle 3": ["O -0.367 -2.050 0.127", "C 0.962 -1.661 -0.236", "Si 1.534 0.118 0.013", "O 2.294 0.548 1.419", "O 0.894 1.318 -0.940", "O -0.169 0.428 1.295", "Si -0.064 0.901 2.907", "F 2.904 -0.070 -0.923", "O -2.336 0.970 0.028", "O -0.204 0.403 -3.359", "O -2.053 -0.984 -1.803", "H -0.622 -1.548 0.919", "H 1.075 -1.879 -1.310", "H 1.700 -2.302 0.284", "H 3.262 0.573 1.388", "H -1.482 -1.477 -1.167", "H -1.468 1.018 3.371", "H 0.631 -0.145 3.682", "H 0.601 2.213 3.050", "H 0.278 0.767 -2.584", "H -3.142 0.826 0.548", "H -1.060 0.629 0.825", "H 0.448 -0.143 -3.824", "H 0.150 1.830 -0.594", "H -1.417 -0.562 -2.427", "H -2.348 0.277 -0.689"], "the products' complex": ["O -1.682 0.820 -1.939", "C -1.404 2.100 -1.328", "Si 0.235 2.128 -0.411", "O 1.327 1.254 -1.240", "O 0.161 1.747 1.163", "O 2.137 -0.949 -0.005", "Si 2.824 -0.890 1.503", "F 0.748 3.666 -0.437", "O -1.989 -1.332 -0.338", "O 0.314 -2.779 -0.511", "O -1.275 -0.279 2.065", "H -0.968 0.600 -2.558", "H -2.235 2.301 -0.636", "H -1.429 2.895 -2.095", "H 1.678 0.424 -0.814", "H -1.628 -0.708 1.246", "H 1.799 -1.033 2.565", "H 3.490 0.428 1.609", "H 3.830 -1.970 1.664", "H 1.462 -1.666 -0.211", "H -1.939 -0.550 -0.948", "H -0.558 -2.311 -0.508", "H 0.399 -3.163 -1.397", "H -0.391 0.983 1.504", "H -2.056 0.028 2.550", "H -2.851 -1.745 -0.494"]}, "run_times": ["search by a learned potential (OrbMol-v2) plus a model of solvation (26 atoms): 958 s on 32 vCPUs (AMD EPYC).", "convergence of saddles, with the descents to their ends, by B3LYP-D4 in C-PCM water, in PySCF, 6 runs (26 atoms): 343 to 791 s each on 8 vCPUs (AMD EPYC, Intel Xeon).", "relaxation of the lowest candidates by B3LYP-D4 in C-PCM water, in PySCF, 4 runs (26 atoms): 348 to 448 s each on 8 vCPUs (AMD EPYC).", "vibrations by B3LYP-D4 in C-PCM water, in PySCF, 8 runs (15 to 26 atoms): 255 to 900 s each on 16 vCPUs (AMD EPYC, Intel Xeon).", "def2-TZVPD single points in PySCF, in four functionals in SMD water, and in ωB97M-V also in C-PCM and a vacuum, 16 runs (2 to 26 atoms): 11 to 980 s each on 4 vCPUs (AMD EPYC).", "search by a learned potential (OrbMol-v2) plus a model of solvation, 3 runs (11 to 15 atoms): 79 to 238 s each on 16 vCPUs (AMD EPYC).", "relaxation of the lowest candidates by B3LYP-D4 in C-PCM water, in PySCF, 5 runs (2 to 15 atoms): 12 to 210 s each on 4 vCPUs (AMD EPYC, Intel Xeon).", "vibrations by B3LYP-D4 in C-PCM water, in PySCF, 4 runs (2 to 11 atoms): 7 to 146 s each on 4 vCPUs (AMD EPYC).", "search by a learned potential (OrbMol-v2) plus a model of solvation, 2 runs (2 to 6 atoms): 11 to 18 s each on 4 vCPUs (AMD EPYC)."]}